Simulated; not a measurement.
{"step": "Ni(acac)2* → Ni(acac)* + acac*", "covered_by": "Ni*, 12 in the cell, or 7.8 a nm²", "abbreviations": {"acac": "acetylacetonate, C5H7O2"}, "face": "NiSi(111)", "about": "Part of a network of reactions for the thermal atomic layer deposition of NiSi on itself. The slab was cut from the crystal at rev-vdW-DF2's lattice (a = 5.156, b = 3.364, c = 5.600 Å), and is 8.2 Å thick, with its lowest 57% of atoms held and Ni and Si outermost. In rev-vdW-DF2 it had the lowest surface energy, by only 1 to 3%, of 39 endings of 9 low-index faces that aren't polar, each in its smallest cell, at chemical potentials midway between those of the film's equilibria with its two neighbouring solids. In rev-vdW-DF2's tests of this slab with Cl, CO and an adatom, a finer k-mesh than the energies' moved an energy of adsorption by up to 0.01 eV (0.8%), a wider cell (where the site was the same) by 0.009 eV (0.7%), and more held layers by 0.03 eV (2.3%), where the percentages are of those energies' mean size.", "method": "Plane-wave PAW DFT in our DFT code. rev-vdW-DF2 made the structures and vibrations, from starts that learned potentials proposed, and r²SCAN+rVV10, optB88-vdW and RPBE are single points on those structures. optB88-vdW is close kin to rev-vdW-DF2, so their agreement shows little. RPBE has no dispersion, so it binds large fragments too weakly, to the slab and to each other. A star marks what is adsorbed. Energies are electronic, with no zero-point energy unless they say so. PET-MAD ran with D3 dispersion. The slab is Ni56Si64, with its lowest 68 atoms held, in a cell of 1.54 nm² by 27.5 Å, with a dipole correction. Its k-mesh is 2×2 shifted for structures and 3×3 shifted for energies, which are extrapolated from a Gaussian smearing of 0.2 eV. Each energy had a search for lower electronic states. rev-vdW-DF2's also tested for a magnet, and the other methods have spin only where it found one. But r²SCAN+rVV10, which favours magnets, was tried with spin on this layer in any case. In a bond or a structure the slab's atoms are marked (s) and the layer's (l), and z is from the slab's highest atom under the layer alone. Atoms count as bonded within 1.22 times the sum of their covalent radii plus 0.1 Å, and hollows of different stacking aren't told apart. Wavenumbers are with the slab held still, so by the reduced mass the stretch of a bond to one of its atoms is too low, by up to about half where that atom is much the lighter. The layer is held still too, so the stretch of a heavy atom's bond to one of its light atoms can be several times too low. The layer serves as the surface. Its atoms stay near their places in the lowest arrangement found in which all touch the slab, and none of the slab's moves by over about 1.8 Å. Each energy is taken against that layer alone. Whatever the equation names is added to the whole layer. Whether such a layer would form, or last at a process's temperature, isn't tested here. Each reactant and product is at its lowest found, in a cell of its own with the whole layer.", "the_layer_alone_in_rev-vdW-DF2": {"copies_by_their_bonds": {"Ni to 4 Ni and 4 Si": 4, "Ni to 1 Ni and 4 Si": 4, "Ni to 2 Ni and 3 Si": 4}, "contacts_of_bonding_length_between_copies": {"Ni–Ni": 12}, "it_rebuilds_the_face": "It moves atoms of the slab by up to about 1.1 Å."}, "search": "The learned potential PET-MAD began 32 scans, and refined the lowest. DFT tried 2 of its lowest paths, and a lower one may exist. Moves between sites are taken to be faster than the step.", "known_errors": ["Against 15 barriers of small molecules on Ru, Rh, Ir and NiAl, derived from measurements (three are those of functionals that match molecular beams, one of them RPBE), the mean absolute error was 0.41 eV (46% of the mean size) in rev-vdW-DF2, 0.50 (55%) in r²SCAN+rVV10, 0.35 (39%) in optB88-vdW and 0.16 (18%) in RPBE. On average rev-vdW-DF2 put the 7 from the gas 0.56 eV (77%) too low, the 5 splittings on the surface 0.29 eV (31%) too low and the 3 recombinations 0.28 eV (22%) too high. In rev-vdW-DF2, 29 differences between them of over 0.2 eV (0.87 on average) were 58% off, and 86% had the right sign. So rev-vdW-DF2 missed our pass mark (0.2 eV and 25%, with differences under 50% off and 85% right in sign). RPBE met it. Trends between faces are barely tested. No measured case had a halogen, a precursor or a large ligand, or was on Mo or a silicide.", "In all 26 whole reactions that were checked against tabulated enthalpies (of metal halides, carbonyls and RuO₄), all four methods put the way from the gaseous precursor to the film too far uphill, by a mean 1.6 to 1.9 eV a molecule (47% to 57% of the mean size). Their spread doesn't show this error, and how it's shared among the steps is unknown.", "That check is of clean faces. Among spectators only two values were checked, water's binding among O on Ru and CO's barrier to burning among O on Rh (with 0.44 of a layer, against the measured 0.5), and the mean absolute error was 0.18 eV (20% of the mean size) in rev-vdW-DF2, 0.33 (37%) in r²SCAN+rVV10, 0.18 (21%) in optB88-vdW and 0.27 (30%) in RPBE. These are too few for a pass.", "A lower arrangement may exist. A fragment that is no step's reactant has seldom had such a start.", "Of 161 random states and tops on covered faces, a search twice as long from another seed found one lower by over 0.1 eV for 29 (18%), by 1.12 eV at most, and only a higher one for 25. It found one for 1 of the 2 that had none.", "In 14 random cases with no spin in the narrower cells, VASP's r²SCAN+rVV10 gave the saddles' heights over their two ends within 0.008 eV of this program's on average (1.0% of their mean size), and 0.04 eV at worst."], "outcome": "The top is a saddle that was converged on DFT's forces, with a negative curvature along its mode. DFT relaxations from its two sides gave the structures before and after it. Those could stop at 0.05 eV/Å, so either may be a shelf and no true minimum. It's the highest point of a path of several stages, not all of which DFT followed. An earlier saddle, 0.09 eV lower in rev-vdW-DF2, changes how the reactants are bound, and this top is from a further search that began beyond it.", "top_above_the_reactants_eV": {"covered": {"rev-vdW-DF2": 0.82, "r²SCAN+rVV10": 1.24, "optB88-vdW": 0.77, "RPBE": 0.48, "range": "0.76 eV, 92% of their mean size (0.47 eV without RPBE)"}, "clean": {"rev-vdW-DF2": 0.05, "r²SCAN+rVV10": -0.23, "optB88-vdW": 0.07, "RPBE": 0.22}}, "top_above_the_free_molecule_eV": {"covered": {"rev-vdW-DF2": -2.06, "r²SCAN+rVV10": -2.13, "optB88-vdW": -2.21, "RPBE": 0.23, "range": "2.44 eV, 147% of their mean size (0.15 eV without RPBE)", "signs": "differ, but only by RPBE's"}, "clean": {"rev-vdW-DF2": -2.42, "r²SCAN+rVV10": -3.09, "optB88-vdW": -2.58, "RPBE": 0.21}}, "rise_of_the_top_from_the_clean_face_eV": {"rev-vdW-DF2": 0.36, "r²SCAN+rVV10": 0.96, "optB88-vdW": 0.37, "RPBE": 0.01, "range": "0.95 eV, 224% of their mean size (0.60 eV without RPBE)", "signs": "too near zero to tell"}, "rates": {"about": "By transition-state theory, at kT/h over the highest in free energy of the top and the two sides, with no tunnelling, diffusion or count of equivalent paths. Where two fragments meet, a constant is per site, and is to be multiplied by both coverages. The adsorbate's atoms vibrate harmonically on a rigid slab, with imaginary modes and those under 50 cm⁻¹ raised to that, which understates the entropy of what is loosely bound. They leave out the layer's own vibrations and the entropy of its arrangements. The products apart have no energy here, so no rise to them is counted.", "°C": [200, 300, 400], "forward": {"rev-vdW-DF2_zero_point_change_to_the_top_eV": -0.08, "rev-vdW-DF2_prefactor_over_the_top_at_300_°C_per_s": "1.7e+13", "log10_rate_constant_per_s": {"rev-vdW-DF2": [5.2, 6.7, 7.7], "r²SCAN+rVV10": [0.8, 3.0, 4.6], "optB88-vdW": [5.7, 7.1, 8.1], "RPBE": [8.9, 9.7, 10.3], "range": [8.1, 6.7, 5.7], "range_without_RPBE": [4.9, 4.1, 3.5]}}, "from_the_gas": {"about": "Of an ideal gas that is trapped at every collision, and then either leaves or takes this step, on 15 sites a nm².", "collisions_per_site_and_s_at_10_Pa": [5000.0, 4600.0, 4200.0], "log10_chance_per_collision": {"rev-vdW-DF2": [0.0, 0.0, 0.0], "r²SCAN+rVV10": [0.0, 0.0, 0.0], "optB88-vdW": [0.0, 0.0, 0.0], "RPBE": [-8.7, -8.3, -8.0], "range": [8.7, 8.3, 8.0], "range_without_RPBE": [0.0, 0.0, 0.0]}}}, "in_rev-vdW-DF2": {"apart": {"Ni(acac)2*": "Ni to 1 Ni and 1 Si; C to 1 Ni (×3); O to 1 Ni"}, "along_the_path": {"before": {"eV_against_the_top_on_the_structures_mesh": -0.43, "parting_Ni1–O15_Å": 2.07, "bonded": "Ni to 1 Ni and 2 Si; C to 1 Ni (×4); O to 1 Si; O to 1 Ni"}, "top": {"eV_against_the_top_on_the_structures_mesh": 0.0, "parting_Ni1–O15_Å": 5.08, "bonded": "Ni to 2 Ni and 2 Si; C to 1 Ni and 1 Si; O to 1 Si; C to 1 Ni (×3); O to 1 Ni"}, "after": {"eV_against_the_top_on_the_structures_mesh": -0.19, "parting_Ni1–O15_Å": 5.75, "bonded": "Ni to 2 Ni and 2 Si; C to 1 Ni (×4); O to 1 Si; O to 1 Ni"}}, "at_the_top": {"bonds_to_the_slab_Å": {"Ni1–Si(s)": [2.19, 2.25], "Ni1–Ni(l)": [2.35], "Ni1–Ni(s)": [2.7], "C6–Ni(l)": [2.13], "C6–Si(s)": [2.42], "O7–Si(s)": [1.72], "C8–Ni(l)": [2.05], "C22–Ni(l)": [2.09], "C24–Ni(l)": [2.16], "O29–Ni(l)": [1.97]}, "own_bonds_Å": {"C2–C6": 1.5, "C6–O7": 1.41, "C6–C8": 1.41, "C8–C10": 1.53, "C10–C11": 1.5, "C10–O15": 1.22, "C16–C20": 1.5, "Ni1–O21": 1.93, "C20–O21": 1.27, "C20–C22": 1.45, "C22–C24": 1.43, "C24–C25": 1.5, "Ni1–O29": 2.0, "C24–O29": 1.34}, "bader_charge_e": -1.38, "bader_charges_e": {"Ni1": 0.15, "C2": 0.03, "C6": 0.4, "O7": -1.28, "C8": -0.13, "C10": 1.0, "C11": -0.01, "O15": -1.08, "C16": 0.0, "C20": 0.82, "O21": -1.09, "C22": -0.14, "C24": 0.54, "C25": 0.03, "O29": -1.07}, "work_function_eV": {"the_layer_alone": 4.9, "with_it": 4.76}, "wavenumbers_cm-1": "36i 12i 43 67 75 77 101 105 114 118 144 155 166 174 183 190 207 226 233 240 248 277 284 327 331 375 383 416 456 469 500 538 546 589 591 625 656 749 816 827 832 862 906 950 966 980 988 993 995 999 1006 1113 1145 1175 1211 1234 1280 1325 1332 1340 1349 1384 1389 1391 1399 1401 1411 1416 1419 1433 1440 1503 1698 2878 2922 2923 2927 2946 2978 2986 2994 3019 3026 3036 3050 3059 3067", "structure_Å": "Ni1 0.00 0.00 1.24; C2 5.06 0.73 2.69; H3 5.27 -0.06 1.94; H4 5.81 1.53 2.61; H5 5.13 0.27 3.69; C6 3.67 1.28 2.52; O7 2.69 0.27 2.47; C8 3.33 2.61 2.83; H9 4.18 3.23 3.13; C10 2.07 2.99 3.61; C11 0.86 3.53 2.91; H12 1.15 4.43 2.34; H13 0.08 3.77 3.64; H14 0.49 2.81 2.17; O15 2.15 2.89 4.82; C16 -1.64 -3.25 3.25; H17 -2.27 -3.83 2.55; H18 -2.17 -3.20 4.21; H19 -0.68 -3.76 3.37; C20 -1.43 -1.88 2.67; O21 -0.25 -1.58 2.32; C22 -2.59 -1.02 2.54; H23 -3.50 -1.42 2.99; C24 -2.58 0.40 2.34; C25 -3.72 1.23 2.85; H26 -3.89 2.10 2.19; H27 -4.65 0.65 2.93; H28 -3.46 1.62 3.85; O29 -1.47 1.09 2.06; Ni(s) 1.29 -0.86 -0.96; Si(s) 2.11 0.47 0.87; Si(s) -1.01 -0.74 -0.63; Ni(l) -1.49 1.43 0.12; Ni(l) 3.28 2.44 0.79; Ni(l) -3.05 -0.68 0.53"}}, "notes": ["Ni(acac)2* is taken as it lands from the gas, with no full bond from its Ni to the slab. A form with one may be much lower, and may be the one in which it lands on another face.", "On the clean face, the reactants are still whole on both sides of the saddle, so it only changes how they're bound. ", "The two faces' tops are bound in unlike ways, so their difference includes a change of path.", "Where a top lies below the reactants or the products, the barrier is only the rise to the higher of those."], "notes_on_the_results": {"doubts": ["The top moves an atom of the slab or the layer by 1.25 Å, so it doesn't simply lie on the face as that was cut."]}, "run_times": ["a search for a fragment's layers with the learned potential PET-MAD (157 atoms): 8,563 s on 16 vCPUs (AMD EPYC).", "anneals by molecular dynamics, and relaxations with a learned potential, and not DFT (132 atoms): 110 s on one shared H100.", "relaxations with a learned potential, and not DFT (132 atoms): 2 s on one shared H100.", "rev-vdW-DF2 relaxation of a slab in our DFT code, 5 runs (132 atoms): 207 to 671 s each on 16 vCPUs (AMD EPYC, Intel Xeon).", "rev-vdW-DF2 single point on a slab in our DFT code, with a search for lower electronic states, 3 runs (132 atoms): 91 to 1,531 s each on 16 vCPUs (Intel Xeon).", "a search for a fragment's poses with the learned potential PET-MAD (161 atoms): 3,910 s on 16 vCPUs (Intel Xeon).", "a search for a step's saddles with the learned potential PET-MAD, 2 runs (161 atoms): 3,360 to 4,024 s each on 16 vCPUs (AMD EPYC).", "rev-vdW-DF2 search for a saddle and its ends in our DFT code, with the learned potential PET-MAD choosing the steps, 3 runs (161 atoms): 5,393 to 13,803 s each on 16 vCPUs (Intel Xeon).", "r²SCAN+rVV10 single point on a slab in our DFT code, with a search for lower electronic states, 2 runs (132 to 161 atoms): 255 to 513 s each on 16 vCPUs (AMD EPYC, Intel Xeon).", "optB88-vdW single point on a slab in our DFT code, with a search for lower electronic states, 2 runs (132 to 161 atoms): 107 to 203 s each on 16 vCPUs (AMD EPYC, Intel Xeon).", "RPBE single point on a slab in our DFT code, with a search for lower electronic states, 2 runs (132 to 161 atoms): 84 to 135 s each on 16 vCPUs (AMD EPYC, Intel Xeon).", "r²SCAN+rVV10 single point on a slab in our DFT code, with a search for lower electronic states, 2 runs (132 to 161 atoms): 396 to 773 s each on 32 vCPUs (AMD EPYC, Intel Xeon).", "a run of our DFT code that needed more memory (161 atoms): 1,642 s on 16 vCPUs (Intel Xeon).", "rev-vdW-DF2 single point on a slab in our DFT code, with a search for lower electronic states (161 atoms): 536 s on 32 vCPUs (Intel Xeon).", "rev-vdW-DF2 force constants of an adsorbate by finite differences in our DFT code, 5 runs (161 atoms): 1,123 to 2,630 s each on 16 vCPUs (AMD EPYC, Intel Xeon)."]}